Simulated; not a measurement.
{"formula": "Ba2PtAuAl4", "space_group": "Amm2", "property": "Mössbauer parameters", "of": {"nucleus": "197Au"}, "method": {"name": "r²SCAN", "program": "dft", "known_error": "Those of linear gold(I) were 11 to 38% too small, and those of square-planar gold(III) up to 1.9 mm/s off, most of all where the measured one is near zero."}, "notes": ["Spin–orbit coupling is left out, which can move the gradients at and beside Pt and Au. In our tests it moved some heavy elements' by next to nothing, and Bi's in Bi₂Se₃ by over half.", "The line was fitted to shifts from −1.47 to +2.45 mm/s, so one outside that range may be further off."], "values": {"sites": {"Au": {"isomer_shift_mm_per_s": null, "quadrupole_splitting_mm_per_s": 1.85, "Vzz_1e21_V_per_m2": 17.0, "asymmetry": 0.4, "Vzz_axis": "along c"}}}, "structure": {"cell": {"a": 7.402, "b": 4.292, "c": 12.562}, "sites": [["Ba", "2a", 0, 0, 0], ["Ba", "2b", 0.5, 0, 0.0874], ["Pt", "2a", 0, 0, 0.2648], ["Au", "2b", 0.5, 0, 0.8178], ["Al", "4c", 0.1815, 0, 0.7302], ["Al", "4c", 0.3061, 0, 0.3564]], "relaxed_in": "r²SCAN", "starting_structure": "a calculated one from the Open Quantum Materials Database"}, "ground_state": {"method": "r²SCAN", "program": "dft", "energy_above_hull_meV_per_atom": 16, "magnetic_order": "none"}, "notes_on_the_results": {"notes": ["The parameters are for atoms at rest. Velocities are for the γ ray of 77.3 keV. The splitting has the sign of eQVzz, for the ground level's tabulated quadrupole moment Q of +547 mb (Stone, IAEA, INDC(NDS)-0833, 2021).", "At Au the isomer shift comes out as +5.25 mm/s.", "By Löwdin's projections in the DFT code, Au's d orbitals hold 9.53 electrons, and dxy + dx²−y² − (dxz + dyz)/2 − dz² is −0.08, with z along the axis of Vzz. These counts move charge from anions to cations, so they compare only between sites with like neighbours, and to about 0.03 electron. A positive imbalance makes Vzz more positive, but uneven p orbitals, which aren't counted, often outweigh it.", "The isomer shift is against a source in Pt, from the density at the nucleus by a straight line that is fitted to the measured shifts of 12 sites. It misses those by nearly a fifth of their range, so the shift isn't given as a value."]}, "run_times": {"this_property": ["r²SCAN single point with electric field gradients (8 atoms, 2,100 k-points): 3.2 min on 4 vCPUs (Intel Xeon).", "r²SCAN single point with electric field gradients on a coarser k-mesh as a check (8 atoms, 900 k-points): 89 s on 4 vCPUs (Intel Xeon).", "r²SCAN single point (8 atoms, 480 k-points): 37 s on 4 vCPUs (AMD EPYC).", "Together these used 21 vCPU-minutes."]}}